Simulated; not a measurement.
{"formula": "ScCu6Zn6", "space_group": "Immm", "property": "Bader charges", "method": {"name": "r²SCAN, with Bader's analysis of the density", "program": "our DFT code", "known_error": "In our tests on over 100 crystals, our DFT code's and VASP's mean charges of an element differed by 0.01 e in the median, and by about 0.3 e at most, in perchlorates, where our DFT code's match a calculation with all the electrons."}, "notes": ["Sites are numbered by element in the order of the structure's list, and are given only where an element's atoms differ by 0.05 e or more.", "A Bader charge is not an oxidation state: in a salt it's usually smaller, and in an alloy it also counts how the atoms share the space.", "Our own script averages the atoms' charges, and gives any maximum of the density on a bond between two like atoms of a non-metal or metalloid to those atoms.", "Electrons between the atoms, as in an electride, count as an atom's unless the density has a maximum there."], "values": {"mean_charges_e": {"Sc": 1.62, "Cu": -0.29, "Zn": 0.02}, "charges_of_unlike_sites_e": {"Zn1": 0.05, "Zn2": 0.05, "Zn3": -0.05}, "mean_basin_volumes_Å3": {"Sc": 11.7, "Cu": 13.2, "Zn": 14.1}}, "structure": {"cell": {"a": 4.86, "b": 8.422, "c": 8.568}, "sites": [["Sc", "2a", 0, 0, 0], ["Cu", "4h", 0, 0.2763, 0.5], ["Cu", "8k", 0.25, 0.25, 0.25], ["Zn", "4g", 0, 0.3436, 0], ["Zn", "4i", 0, 0, 0.3483], ["Zn", "4j", 0.5, 0, 0.1986]], "relaxed_in": "r²SCAN", "starting_structure": "a calculated one from the Alexandria database"}, "ground_state": {"method": "r²SCAN", "program": "our DFT code", "energy_above_hull_meV_per_atom": 12, "magnetic_order": "none"}, "run_times": {"this_property": ["Our DFT code, r²SCAN single point with Bader charges (13 atoms, 500 k-points): 20 s on 16 vCPUs (AMD EPYC)."]}}